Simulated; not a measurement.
{"subject": "Diffusion of one Fe adatom at a B step (with a triangular microfacet) of Mg(0001)", "series": ["Adatoms at a B step (with a triangular microfacet) of Mg(0001), in which the adatom changes", "Fe adatoms at a B step (with a triangular microfacet) of metals' close-packed faces, in which the substrate's metal changes"], "substrate": "The cell has Mg₁₀₈ and one adatom, in 9.53 × 22.60 Å at 90°, and is 26.6 Å high. It was cut from the hcp crystal (a = 3.177 Å in r²SCAN+rVV10, and r²SCAN+rVV10's c/a of 1.618), with close-packed rows along x, and its lowest 54 atoms are held. The slab is the vicinal (1 0 -1 8) face, whose straight steps have no kinks and lie only four or five rows apart. The clean slab was relaxed in each semilocal method, also from one random shake, which found nothing lower by over 0.02 eV. No other reconstruction was tried, whatever the real face does.", "method": {"r²SCAN+rVV10": "Plane-wave PAW in the DFT code, with a cutoff of 510 eV (the middle of a smooth one), 4 × 2 k-points shifted off Γ, Gaussian smearing of 0.15 eV extrapolated to zero, and a dipole correction. Spin is collinear, with a free moment. Each site and saddle is converged to 0.03 eV/Å on DFT's own forces, and each saddle's DFT curvature along its path is negative or nearly zero, unless a doubt says otherwise. Forces had an SCF tolerance of 1e-6 eV an atom, which is looser than the default. Each energy had the default, and the program's search for lower electronic states.", "PBEsol": "Converged in the same way at its own lattice constant (-0.0%), with a cutoff of 420 eV. Its points began at r²SCAN+rVV10's, and it had no search of its own for other sites or paths.", "RPBE": "Converged in the same way at its own lattice constant (+1.7%), with a cutoff of 420 eV. Its points began at r²SCAN+rVV10's, and it had no search of its own for other sites or paths.", "search": "The learned potential PET-OMat-S v1.0.0, corrected to this case's 46 r²SCAN+rVV10 points, proposed the structures. From 23 unlike places it found 8 sites and traced 6 paths between sites, and 1 exchange with one surface atom, of which DFT followed the lowest if it came within about 0.6 eV of the hops. Every energy here is DFT's, but which sites a saddle joins, and the stability of each point in other directions, rest on that corrected potential.", "left_out": "The energies have no zero-point or thermal part, and no spin–orbit coupling. The cell is neutral, and the surface has no defects but those named."}, "known_errors": ["Against 5 measured barriers along steps, r²SCAN+rVV10's median error is 35% (0.27 eV), and against 10 measured Ehrlich–Schwoebel barriers it is 0.15 eV (120% of their mean size), with 0.68 eV the worst. PBEsol's are 39% and 136%, and RPBE's 30% and 98%. Always guessing the median measured value would err by 18% and 0.05 eV (44%), so both miss our marks. It was noticed afterwards that one measured descent probably counts from a trap at the step's brink. Counted so, r²SCAN+rVV10's median error falls to 0.10 eV (85%), which still misses. Real steps have kinks, at which descent can be easier. On flat faces, mostly of metals, r²SCAN+rVV10's barriers have a median error of 26% against 87 measurements, which misses our mark of 20%.", "Against 26 measured adsorption energies of metal atoms, nearly all on metals, r²SCAN+rVV10's median error is 26% (0.53 eV; always guessing the measured median gives 15%), and it binds too strongly in 21. That misses our mark of 10%.", "A harder search from other starts, begun on another potential, was made for 7 random cases of this sort (1 slower one had not ended, and may do worse). It changed none of 27 barriers by over 0.03 eV, and 1 more had a value in only one of the searches. Rearranged structures are only met by chance, and it met one over 0.1 eV below the usual search's lowest in none of those cases.", "In 4 random cases at steps, one more layer with a finer k-mesh and more vacuum changed barriers by a mean of 0.02 eV (4% of their mean size) and at most 0.05 eV, and adsorption energies by a mean of 0.01 eV (1% or less of their mean size) and at most 0.01 eV. It changed one case's Ehrlich–Schwoebel barriers by more, from +0.09 to -0.06 eV by a hop, and from -0.07 to -0.16 by exchange. Wider terraces weren't tried. "], "meanings": "An adsorption energy is from the clean slab and the free atom, and is negative where the atom binds. The terrace's hop runs along the step, between the first and second rows behind the edge's own. A barrier for descending counts from the lowest site at the brink, or from the terrace's if the brink has none. An Ehrlich–Schwoebel barrier is the descent's saddle less that of the terrace's hop. In an exchange the adatom takes the place of an atom of the edge, and pushes it out to the step's foot. Exchange on the terrace and along the foot isn't covered, though on some (100) faces it is the terrace's easier move.", "doubts": ["Some of these results are doubtful; see the notes after them."], "energies_eV": {"barrier for hopping on the terrace": {"r²SCAN+rVV10": 0.03, "PBEsol": 0.068, "RPBE": 0.025}, "barrier for hopping along the step's foot": {"r²SCAN+rVV10": 0.357, "PBEsol": 0.323, "RPBE": 0.327}, "barrier for descending by a hop": {"r²SCAN+rVV10": 0.416, "PBEsol": 0.521, "RPBE": 0.316}, "Ehrlich–Schwoebel barrier, by a hop": {"r²SCAN+rVV10": 0.385, "PBEsol": 0.455, "RPBE": 0.283}, "barrier for descending by exchange": {"r²SCAN+rVV10": 0.001, "PBEsol": 0.015, "RPBE": 0.003}, "Ehrlich–Schwoebel barrier, by exchange": {"r²SCAN+rVV10": -0.03, "PBEsol": -0.052, "RPBE": -0.03}, "energy at the step's foot, from the terrace": {"r²SCAN+rVV10": -0.929, "PBEsol": -0.951, "RPBE": -0.816}, "adsorption energy at the step's foot": {"r²SCAN+rVV10": -3.034, "PBEsol": -3.376, "RPBE": -2.603}, "adsorption energy in the rearranged structure": {"r²SCAN+rVV10": -3.282}}, "agreement_between_methods": ["The barrier for hopping along the step's foot spans 0.034 eV among these 3 methods, or 10% of their mean size.", "The adsorption energy at the step's foot spans 0.773 eV among these 3 methods, or 26% of their mean size.", "Of descent by a hop and descent by exchange, descent by exchange is lower in r²SCAN+rVV10, PBEsol and RPBE.", "They agree on the sign of each energy that more than one of them gives."], "rates_per_second": {"about": "At 25, 100, 250 and 400 °C, for crossing one copy of that saddle from the site that its barrier counts from, by transition-state theory with no tunnelling or recrossing. Every method takes r²SCAN+rVV10's prefactors, which treat the adatom alone, on a held slab, as a quantum harmonic oscillator. The prefactors haven't been checked against measurements, and an error of 0.1 eV in a barrier changes a rate 49-fold at 25 °C and 5.6-fold at 400 °C.", "hopping on the terrace": {"prefactor": "1.4e12, 1.4e12, 1.4e12, 1.4e12 (from vibrations of 1.1, 3.5 and 4.3 THz at the site, and 3.1 and 4.1 THz across the saddle)", "note": "The barrier is under 3 kT from 25 °C in r²SCAN+rVV10, PBEsol and RPBE. The motion is then no longer by separate hops, and the rate is only a scale.", "r²SCAN+rVV10": "4.2e11, 5.3e11, 7.0e11, 8.1e11", "PBEsol": "9.6e10, 1.6e11, 3.0e11, 4.2e11", "RPBE": "5.1e11, 6.2e11, 7.8e11, 8.8e11", "fastest_over_slowest": "5.3, 3.8, 2.6, 2.1"}, "hopping along the step's foot": {"prefactor": "2.6e12, 2.6e12, 2.6e12, 2.6e12 (from vibrations of 2.7, 3.9 and 4.2 THz at the site, and 3.8 and 4.6 THz across the saddle)", "r²SCAN+rVV10": "2.4e6, 3.9e7, 9.3e8, 5.4e9", "PBEsol": "8.9e6, 1.1e8, 2.0e9, 9.7e9", "RPBE": "7.6e6, 9.8e7, 1.8e9, 9.1e9", "fastest_over_slowest": "3.8, 2.9, 2.1, 1.8"}, "descending by a hop": {"prefactor": "1.7e12, 1.7e12, 1.7e12, 1.7e12 (from vibrations of 1.2, 3.5 and 4.3 THz at the site, and 2.8 and 3.8 THz across the saddle)", "r²SCAN+rVV10": "1.6e5, 4.2e6, 1.7e8, 1.3e9", "PBEsol": "2.7e3, 1.6e5, 1.6e7, 2.2e8", "RPBE": "7.9e6, 9.3e7, 1.6e9, 7.4e9", "fastest_over_slowest": "2.9e3, 5.9e2, 94, 34"}, "descending by exchange": {"prefactor": "1.4e12, 1.4e12, 1.4e12, 1.4e12 (assumed to be that for hopping on the terrace, so these rates may be tenfold off or more)", "note": "The barrier is under 3 kT from 25 °C in r²SCAN+rVV10, PBEsol and RPBE. The motion is then no longer by separate hops, and the rate is only a scale.", "r²SCAN+rVV10": "1.3e12, 1.3e12, 1.3e12, 1.3e12", "PBEsol": "7.6e11, 8.5e11, 9.7e11, 1.0e12", "RPBE": "1.2e12, 1.2e12, 1.3e12, 1.3e12", "fastest_over_slowest": "1.7, 1.5, 1.4, 1.3"}}, "sites_and_saddles_in_r²SCAN+rVV10": {"terrace site": {"nearest_neighbours_A": "2 Mg at 2.60, 1 Mg at 3.02, 1 Mg at 3.06", "distance_beyond_the_edge's_row_A": -5.4, "height_over_the_edge's_row_A": 1.78, "most_displaced_atom_of_the_slab": "Mg, by 0.26 Å", "adatom's_Hirshfeld_moment_muB": 3.22, "cell's_moment_muB": 3.18, "change_in_the_work_function_eV": -0.06, "atoms_around_the_adatom_A": "Fe 0.00 0.00 0.00; Mg -1.73 0.41 -1.89; Mg 1.73 0.41 -1.89; Mg 0.00 2.88 -0.91; Mg 0.00 -2.21 -2.11; Mg 0.00 1.83 -4.06"}, "saddle on the terrace": {"energy_over_the_terrace_site_eV": 0.03, "nearest_neighbours_A": "1 Mg at 2.63, 1 Mg at 2.64, 1 Mg at 2.75", "distance_beyond_the_edge's_row_A": -3.73, "height_over_the_edge's_row_A": 1.81, "most_displaced_atom_of_the_slab": "Mg, by 0.20 Å", "adatom's_Hirshfeld_moment_muB": 3.25, "cell's_moment_muB": 3.2, "change_in_the_work_function_eV": -0.07, "adatom's_rough_share_of_the_motion_along_the_path": 0.66, "atoms_around_the_adatom_A": "Fe 0.00 0.00 0.00; Mg 1.42 1.54 -1.60; Mg -0.30 -1.32 -2.26; Mg -1.86 1.42 -1.45; Mg 2.84 -1.23 -1.98; Mg -0.25 4.06 -0.88"}, "site at the brink": {"energy_over_the_terrace_site_eV": -0.001, "nearest_neighbours_A": "2 Mg at 2.60, 1 Mg at 2.93, 1 Mg at 3.11", "distance_beyond_the_edge's_row_A": -2.6, "height_over_the_edge's_row_A": 1.76, "most_displaced_atom_of_the_slab": "Mg, by 0.27 Å", "adatom's_Hirshfeld_moment_muB": 3.21, "cell's_moment_muB": 3.17, "change_in_the_work_function_eV": -0.08, "atoms_around_the_adatom_A": "Fe 0.00 0.00 0.00; Mg -1.74 0.31 -1.91; Mg 1.74 0.31 -1.90; Mg 0.00 2.74 -1.03; Mg 0.00 -2.28 -2.11; Mg 0.00 1.78 -4.06; Mg -3.20 2.92 -1.10; Mg 3.20 2.92 -1.10"}, "saddle of the descent by a hop": {"energy_over_the_terrace_site_eV": 0.415, "nearest_neighbours_A": "2 Mg at 2.66", "distance_beyond_the_edge's_row_A": 1.11, "height_over_the_edge's_row_A": 1.69, "most_displaced_atom_of_the_slab": "Mg, by 0.10 Å", "adatom's_Hirshfeld_moment_muB": 3.42, "cell's_moment_muB": 3.4, "change_in_the_work_function_eV": -0.09, "adatom's_rough_share_of_the_motion_along_the_path": 0.94, "atoms_around_the_adatom_A": "Fe 0.00 0.00 0.00; Mg -1.67 -0.70 -1.95; Mg 1.68 -0.70 -1.95; Mg 0.00 -3.34 -2.44; Mg 0.01 0.84 -4.12; Mg -1.58 3.47 -3.44; Mg 1.59 3.47 -3.44; Mg -4.76 -0.71 -1.92"}, "saddle of the descent by exchange": {"energy_over_the_terrace_site_eV": 0.0, "nearest_neighbours_A": "1 Mg at 2.60, 1 Mg at 2.61, 1 Mg at 2.83", "distance_beyond_the_edge's_row_A": -2.37, "height_over_the_edge's_row_A": 1.77, "most_displaced_atom_of_the_slab": "Mg, by 0.25 Å", "adatom's_Hirshfeld_moment_muB": 3.22, "cell's_moment_muB": 3.17, "change_in_the_work_function_eV": -0.08, "adatom's_rough_share_of_the_motion_along_the_path": 0.8, "atoms_around_the_adatom_A": "Fe 0.00 0.00 0.00; Mg 1.72 0.09 -1.95; Mg -1.73 0.09 -1.94; Mg -0.01 2.60 -1.12; Mg 0.00 -2.50 -2.18; Mg 3.19 2.69 -1.15; Mg -3.20 2.70 -1.16"}, "site at the step's foot": {"energy_over_the_terrace_site_eV": -0.929, "nearest_neighbours_A": "1 Mg at 2.61, 2 Mg at 2.81, 2 Mg at 2.83", "distance_beyond_the_edge's_row_A": 2.32, "height_over_the_edge's_row_A": -0.52, "most_displaced_atom_of_the_slab": "Mg, by 0.23 Å", "adatom's_Hirshfeld_moment_muB": 3.18, "cell's_moment_muB": 3.15, "change_in_the_work_function_eV": 0.0, "atoms_around_the_adatom_A": "Fe 0.00 0.00 0.00; Mg -0.02 -0.92 -2.44; Mg 1.54 -2.35 0.01; Mg -1.57 -2.34 0.01; Mg 1.56 1.78 -1.55; Mg -1.58 1.77 -1.54; Mg 3.14 -0.84 -2.18; Mg -3.17 -0.84 -2.19"}, "saddle along the step's foot": {"energy_over_the_terrace_site_eV": -0.573, "nearest_neighbours_A": "1 Mg at 2.63, 1 Mg at 2.65, 1 Mg at 2.72, 1 Mg at 2.73", "distance_beyond_the_edge's_row_A": 2.21, "height_over_the_edge's_row_A": -0.63, "most_displaced_atom_of_the_slab": "Mg, by 0.35 Å", "adatom's_Hirshfeld_moment_muB": 3.14, "cell's_moment_muB": 2.98, "change_in_the_work_function_eV": 0.01, "adatom's_rough_share_of_the_motion_along_the_path": 0.7, "atoms_around_the_adatom_A": "Fe 0.00 0.00 0.00; Mg -0.01 -2.62 0.26; Mg 0.00 2.08 -1.65; Mg 1.57 -0.77 -2.09; Mg -1.57 -0.76 -2.09; Mg 3.11 -2.25 0.15; Mg -3.12 -2.25 0.15; Mg 3.13 1.85 -1.35; Mg -3.14 1.85 -1.35"}, "rearranged structure": {"energy_over_the_terrace_site_eV": -1.177, "nearest_neighbours_A": "1 Mg at 2.59, 1 Mg at 2.64, 2 Mg at 2.80, 2 Mg at 2.92, 2 Mg at 2.93", "distance_beyond_the_edge's_row_A": -0.41, "height_over_the_edge's_row_A": -0.44, "most_displaced_atom_of_the_slab": "Mg, by 2.15 Å, with its neighbours 1 Fe at 2.59, 1 Mg at 3.03, 1 Mg at 3.13, 1 Mg at 3.14 Å", "adatom's_Hirshfeld_moment_muB": 2.93, "cell's_moment_muB": 2.84, "change_in_the_work_function_eV": -0.06, "atoms_around_the_adatom_A": "Fe 0.00 0.00 0.00; Mg 0.00 2.40 0.96; Mg 0.00 -0.92 -2.47; Mg 1.55 -2.33 -0.03; Mg -1.55 -2.33 -0.03; Mg -2.84 0.37 0.57; Mg 2.84 0.37 0.57; Mg 1.53 1.81 -1.71; Mg -1.53 1.81 -1.71; Mg 3.15 -0.85 -2.35; Mg -3.16 -0.85 -2.35"}}, "clean_surface": {"work_function_eV": {"r²SCAN+rVV10": 3.8, "PBEsol": 3.73, "RPBE": 3.61}}, "free_atom": {"moment_muB": {"r²SCAN+rVV10": 4.0, "PBEsol": 4.0, "RPBE": 4.0}}, "notes_on_the_results": {"doubts": ["r²SCAN+rVV10 converged on a lower minimum than the one given, which the search's last paths don't include, so it may have missed a lower site.", "The search met a structure in which the atom has gone beneath the surface, or displaced or reacted with its atoms, and which is 0.25 eV lower in r²SCAN+rVV10. So any barriers are those of a metastable adatom. In r²SCAN+rVV10 that structure is the exchange's end."]}, "run_times": ["r²SCAN+rVV10 relaxation of a bulk metal in the DFT code (2 atoms): 15 s on 8 vCPUs (AMD EPYC).", "r²SCAN+rVV10 relaxation of a clean slab (108 atoms): 522 s on 16 vCPUs (AMD EPYC).", "search for sites and paths on the learned potential PET-OMat-S v1.0.0 (109 atoms): 252 s on 8 vCPUs (AMD EPYC).", "r²SCAN+rVV10 single points that steer the search in the DFT code, 10 runs (109 atoms): 15 to 32 s each on one H100.", "search for sites and paths on the learned potential PET-OMat-S v1.0.0, corrected to the DFT points so far, 5 runs (109 atoms): 255 to 435 s each on 8 vCPUs (AMD EPYC, Intel Xeon).", "r²SCAN+rVV10 points that settle a minimum, and its search for lower states, in the DFT code, 8 runs (109 atoms): 37 to 92 s each on one H100.", "r²SCAN+rVV10 points that settle a saddle, and its search for lower states, in the DFT code, 6 runs (109 atoms): 54 to 95 s each on one H100.", "r²SCAN+rVV10 single point of a clean slab, with the search for lower states, in the DFT code (108 atoms): 28 s on one H100.", "r²SCAN+rVV10 states of a free atom in the DFT code (1 atoms): 74 s on 8 vCPUs (AMD EPYC).", "r²SCAN+rVV10 single points for the adatom's vibrations in the DFT code, 6 runs (109 atoms): 49 to 79 s each on one H100.", "PBEsol relaxation of a bulk metal in the DFT code (2 atoms): 7 s on 8 vCPUs (AMD EPYC).", "PBEsol relaxation of a clean slab, 2 runs (108 atoms): 67 to 362 s each on 16 vCPUs (AMD EPYC 9755, Intel Xeon Platinum 8488C).", "PBEsol single point of a clean slab, with the search for lower states, in the DFT code (108 atoms): 469 s on 16 vCPUs (AMD EPYC 9755).", "PBEsol states of a free atom in the DFT code (1 atoms): 20 s on 8 vCPUs (AMD EPYC).", "PBEsol points that settle a minimum, and its search for lower states, in the DFT code, 5 runs (109 atoms): 30 to 70 s each on one H100.", "PBEsol points that settle a saddle, and its search for lower states, in the DFT code, 5 runs (109 atoms): 34 to 61 s each on one H100.", "RPBE relaxation of a bulk metal in the DFT code (2 atoms): 7 s on 8 vCPUs (AMD EPYC).", "RPBE relaxation of a clean slab, 2 runs (108 atoms): 47 to 486 s each on 16 vCPUs (AMD EPYC 9755, Intel Xeon Platinum 8488C).", "RPBE single point of a clean slab, with the search for lower states, in the DFT code (108 atoms): 495 s on 16 vCPUs (AMD EPYC 9755).", "RPBE states of a free atom in the DFT code (1 atoms): 76 s on 8 vCPUs (AMD EPYC).", "RPBE points that settle a minimum, and its search for lower states, in the DFT code, 5 runs (109 atoms): 28 to 33 s each on one H100.", "RPBE points that settle a saddle, and its search for lower states, in the DFT code, 5 runs (109 atoms): 33 to 50 s each on one H100."]}